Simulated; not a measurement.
{"formula": "Y6Sb2TeSe3", "space_group": "C2/m", "property": "band gap", "method": {"name": "HSE06, without phonons or spin–orbit coupling, but for the values that name the coupling", "program": "dft", "known_error": "In our tests HSE06 closed several narrow gaps, of up to 0.3 eV, and an optical one of 0.75 eV. A zero can also be false where the real crystal has a lower symmetry."}, "notes": ["The calculation keeps the crystal's symmetry, so it could miss a gap that needs orbitals or charges to order, or atoms to pair."], "values": {"band_gap_eV": 0.0, "band_gap_with_spin_orbit_eV": 0.0}, "structure": {"cell": {"a": 18.367, "b": 4.207, "c": 8.434, "beta": 103.38}, "sites": [["Y", "4i", 0.1644, 0, 0.5906], ["Y", "4i", 0.174, 0, 0.0782], ["Y", "4i", 0.497, 0, 0.269], ["Sb", "4i", 0.3342, 0, 0.6686], ["Te", "2a", 0, 0, 0], ["Se", "2c", 0, 0, 0.5], ["Se", "4i", 0.3353, 0, 0.1667]], "relaxed_in": "r²SCAN+rVV10", "starting_structure": "a calculated one from the Alexandria database"}, "ground_state": {"method": "r²SCAN+rVV10", "program": "dft", "energy_above_hull_meV_per_atom": 18, "band_gap_eV": 0.0, "band_gap_with_spin_orbit_eV": 0.0, "magnetic_order": "none"}, "notes_on_the_results": {"notes": ["When HSE06 is made self-consistent with spin–orbit coupling, there is still no gap."]}, "run_times": {"this_property": ["HSE06 single point with band energies (12 atoms, 80 k-points, bands at 11 k-points): 38 s on 32 vCPUs (AMD EPYC).", "r²SCAN+SOC single point with band energies (12 atoms, 96 k-points, with a search for the band edges over many further k-points): 45 s on 16 vCPUs (AMD EPYC).", "HSE06+SOC single point with band energies (12 atoms, 80 k-points, bands at 3 k-points): 7.5 min on 16 vCPUs (AMD EPYC).", "r²SCAN single point (12 atoms, 36 k-points): 9 s on 4 vCPUs (AMD EPYC).", "r²SCAN single point (12 atoms, 288 k-points): 13 s on 16 vCPUs (AMD EPYC).", "r²SCAN single point with band energies (12 atoms, 160 k-points, bands at 225 k-points): 19 s on 16 vCPUs (AMD EPYC).", "Together these used 2.7 vCPU-hours."]}}